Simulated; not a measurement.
{"formula": "BiMnVO5", "space_group": "P-1", "property": "altermagnetism and spin splitting", "method": {"name": "r²SCAN+U (U = 1.7 eV on Mn and 1 eV on V)", "program": "dft", "known_error": "Its classing of a given order agreed with a second analysis for all 137 antiferromagnets in our tests, so it is as sure as the calculated order and structure."}, "notes": ["These values belong to the calculated collinear order, which may well not be the real one, and another order would have others.", "The values leave out spin–orbit coupling.", "The remaining notes are on the crystal's structure and ground state.", "In our tests on oxides, the gap in r²SCAN with a U missed measured ones by 0.5 eV on average, and was about as often too wide as too narrow.", "r²SCAN+U can choose the wrong magnetic order, or give one to a crystal that really has none."], "structure": {"cell": {"a": 5.369, "b": 6.926, "c": 7.004, "alpha": 109.94, "beta": 107.82, "gamma": 96.52}, "sites": [["Bi", "2i", 0.0984, 0.2583, 0.0351], ["Mn", "2i", 0.3274, 0.8683, 0.7253], ["V", "2i", 0.3413, 0.3196, 0.6152], ["O", "2i", 0.0918, 0.2828, 0.3713], ["O", "2i", 0.2231, 0.1603, 0.7291], ["O", "2i", 0.2636, 0.9995, 0.0503], ["O", "2i", 0.3814, 0.7437, 0.4252], ["O", "2i", 0.4314, 0.5851, 0.7894]], "relaxed_in": "r²SCAN+U (U = 1.7 eV on Mn and 1 eV on V)", "starting_structure": "a calculated one from the Materials Project"}, "values": {"is_altermagnet": false, "largest_spin_moment_within_a_sphere_μB": 4.17}, "ground_state": {"method": "r²SCAN+U", "program": "dft", "energy_above_hull_meV_per_atom": 0, "magnetic_order": "antiferromagnetic"}, "notes_on_the_results": {"notes": ["In the calculated order, spins are parallel out to 3.41 Å, and opposed in all of the Mn–Mn pairs at 4.84 Å and in none at 4.92 Å. The real crystal's pattern can be another.", "It isn't an altermagnet, since a translation takes one spin's atoms to the other's, which makes the two spins' bands the same at every k-point. None of the orders that were searched is one."]}}